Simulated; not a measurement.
{"formula": "Na3CeSn2Se6", "space_group": "C2/m", "property": "electric field gradients and quadrupole couplings", "method": {"name": "r²SCAN+rVV10", "program": "dft", "known_error": "In our tests on 74 crystals, none a known magnet or with a U, 83 quadrupole couplings lay typically 10% from the measured ones, but small ones can be far off, and in four salts with nearly degenerate d orbitals Fe's Mössbauer splittings were mostly 1.6 to 3 times too large."}, "notes": ["The gradients are for atoms at rest. Vzz is the tensor's principal value of largest size. A coupling is the size of eQVzz/h, for the isotope's tabulated quadrupole moment Q (Stone, IAEA, INDC(NDS)-0833, 2021). A site's number counts its element's sites in the structure's order.", "Spin–orbit coupling is left out, which can move the gradients at and beside Ce and Sn. In our tests it moved some heavy elements' by next to nothing, and Bi's in Bi₂Se₃ by over half.", "The gradients are those of the magnetic state, whose order, uneven filling of the orbitals or slight distortion can give a site a gradient or an asymmetry that the structure's symmetry forbids. Where it makes a site's atoms differ, the largest is given. An NQR line leaves out the hyperfine field of that order, which would split it.", "The remaining notes are on the crystal's structure and ground state.", "r²SCAN leaves the 4f electron of trivalent Ce at the Fermi level, which can make an insulator a metal. A partly filled 4f shell has several states in r²SCAN, and a calculation can end in one that is up to 0.1 eV per atom above the lowest."], "caution": "Some of these results are doubtful; see the notes after them.", "structure": {"cell": {"a": 7.222, "b": 12.494, "c": 7.251, "beta": 109.33}, "sites": [["Na", "2a", 0, 0, 0], ["Na", "4g", 0, 0.3288, 0], ["Ce", "2d", 0, 0.5, 0.5], ["Sn", "4h", 0, 0.1658, 0.5], ["Se", "4i", 0.248, 0, 0.7354], ["Se", "8j", 0.2431, 0.3346, 0.7338]], "relaxed_in": "r²SCAN+rVV10", "starting_structure": "a calculated one from the Alexandria database"}, "values": {"sites": {"Na1": {"Vzz_1e21_V_per_m2": 0.16, "asymmetry": 0.92, "Vzz_axis": "along b", "isotope": "23Na", "quadrupole_coupling_size_MHz": 0.401, "highest_NQR_line_MHz": 0.227}, "Na2": {"Vzz_1e21_V_per_m2": -0.14, "asymmetry": 0.62, "Vzz_axis": "at 54° to its shortest bond (to Se)", "isotope": "23Na", "quadrupole_coupling_size_MHz": 0.345, "highest_NQR_line_MHz": 0.183}, "Ce": {"Vzz_1e21_V_per_m2": null}, "Sn": {"Vzz_1e21_V_per_m2": -0.09, "asymmetry": 0.37}, "Se1": {"Vzz_1e21_V_per_m2": -15.0, "asymmetry": 0.05}, "Se2": {"Vzz_1e21_V_per_m2": -14.6, "asymmetry": 0.12}}}, "ground_state": {"method": "r²SCAN+rVV10", "program": "dft", "energy_above_hull_meV_per_atom": 41, "magnetic_order": "antiferromagnetic"}, "notes_on_the_results": {"notes": ["In 10²¹ V/m², Vzz comes out as +5.96 (asymmetry 0.01) at Ce. That isn't given as a value, since the f shell may be partly filled, and this calculation can't be relied on for which of its orbitals are filled.", "At Sn, Se1 and Se2, a coarser mesh of k-points may change the gradient by up to a quarter, or by 0.04 × 10²¹ V/m² where it is small.", "Where the asymmetry is near 1, Vzz's sign and axis say little.", "The remaining notes are on the crystal's structure and ground state.", "Only some starts reach its moments, and DFT often gives such a metal moments that the real one lacks, so this one's may not be real."]}, "run_times": {"this_property": ["r²SCAN+rVV10 single point with electric field gradients, 2 runs (24 atoms, spin-polarised): 4.2 min (144 k-points) and 4.3 min (300 k-points) on 16 vCPUs (Intel Xeon)."]}}